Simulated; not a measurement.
{"title": "A matched pair for the selective deposition of Ru: Ru(tmm)(CO)₃, with pyridine as the inhibitor, on Ru(0001) and on SiO₂", "precursor": "Ru(tmm)(CO)₃ [tricarbonyl(trimethylenemethane)ruthenium]", "inhibitor": "pyridine", "co-reactant": "H₂ [hydrogen]", "series": ["Selective deposition: Ru(tmm)(CO)₃ [tricarbonyl(trimethylenemethane)ruthenium], after pyridine, on two surfaces. The first is each member in turn, and the second is amorphous SiO₂ with 4.1 OH per nm²", "Selective deposition: each precursor, after pyridine, on two surfaces. The first is bare Ru(0001), and the second is amorphous SiO₂ with 4.1 OH per nm²", "Selective deposition: Ru(tmm)(CO)₃ [tricarbonyl(trimethylenemethane)ruthenium], after each inhibitor, on two surfaces. The first is bare Ru(0001), and the second is amorphous SiO₂ with 4.1 OH per nm²", "Selective deposition: Ru(tmm)(CO)₃ [tricarbonyl(trimethylenemethane)ruthenium], after pyridine, on two surfaces. The first is bare Ru(0001), and the second is each member in turn"], "method": "Plane-wave PAW DFT, on periodic slabs. Learned potentials quenched any glass and proposed the poses and paths, and r²SCAN+rVV10 refined the lowest, so it gives the structures, bond lengths and charges. The other functionals' energies are single points on those structures, with hybrids only where the slab has a gap. A lower pose or path may exist, and only a few sorts of first reaction were searched. On a layer those were up to three sorts at what is left of the surface, and one attack on the inhibitor.", "known_errors": "Such calculations failed our test of whether they predict a measured selectivity. A kinetic rule, which we fixed beforehand, turned their energies into a call of growth on one surface, on the other, or with no selectivity. It was right for 22 of 50 published cases (44%), where always saying “no selectivity” is right for 25. Of the 25 selective cases it got 6 and had 3 backwards, and it called 9 of the other 25 selective. Where all the functionals agreed it was right for 19 of 38. On 24 further cases it got 11, as does that same guess. This tests the slabs, the energies and that rule together, and says nothing of any one energy's accuracy. The simpler comparisons of rates that are given here weren't tested themselves, and neither they nor the methods' agreement should be read as a forecast of whether or where a film grows. Each surface is one small, ideal patch, which is taken to stay as it is. A rate is that of the most reactive site that was found, however scarce, so a face with few such sites can seem as reactive as one with many. Steps, grain boundaries, dirt, later reactions, the precursor's decomposition in the gas and the growth of nuclei are left out, so a ratio of first steps' rates isn't a film's selectivity. This method's transition states missed our check against measurements: r²SCAN+rVV10 put 18 of 19, mostly of small molecules on silicon and metals, lower against the gas than experiments do, and was off by 0.38 eV on average (76% of their mean size, or 3.7 decades in a rate at 250 °C), and rev-vdW-DF2 by 0.30 eV (59%). A second check judged r²SCAN+rVV10's mean errors by pass marks that we fixed beforehand. Its measurements are mostly of small molecules, and its desorptions mostly of weakly bound ones, near 200 K. The 55 free-energy barriers to desorption from metals were 22% off, mostly too high, which passes, but is no better than guessing one value for all (rev-vdW-DF2 was 30% off, mostly too low, and misses). Without Au and Ag r²SCAN+rVV10's error is 32%, which would miss. The 31 on bare oxides and graphite were 18% off, which passes (rev-vdW-DF2 was 29% off, and misses). The 20 prefactors of desorption were 1.5 decades off, mostly too high, which only just passes, but is no better than guessing one value for all. The 16 free-energy barriers to a first reaction on metals were 26% off, mostly too low, which misses (rev-vdW-DF2 was 26% off, mostly too low, and misses). The 14 free-energy barriers to a layer's decomposition on metals were 51% off, mostly too high, which misses, and is no better than guessing one value for all (rev-vdW-DF2 was 50% off, and misses). The worst was four times too high, in a perfect layer that left its fragments no free site, and 3 more layers gave no value. The 10 chances that a precursor reacts at a collision were 4.2 decades off, too high in 8, which misses, and is no better than guessing one value for all (rev-vdW-DF2 was 4.0 decades off, too high in 8, and misses). About half of those references are our estimates from the dose that saturates a face, whereas the calculation is for its best site. The 12 chances that H₂ or CH₄ reacts at a collision with a metal were 1.6 decades off, too high in 12, which passes (rev-vdW-DF2 was 1.0 decades off, too high in 10, and passes). The 43 full layers' densities were 27% off, which misses. On metals the outcome was right for 42 of 43 molecules that react on heating, and 18 of 27 that leave whole, which misses. Another 5 of its slowest cases hadn't ended. No rate was checked for a precursor of Mo, Ru or Hf, on a native oxide, or for any precursor on a layer. The SiO₂ slab isn't in its lowest form. The values here count from the slab as it was prepared, unless they say otherwise.", "definitions": "Energies are electronic ones, in eV, with no zero-point term. A binding energy, a top and a reaction energy count from the surface and the molecule apart, and are negative where they lie lower. A reaction's top is its highest saddle, or what stands in for one, and its products may lie higher still. Its barrier is that top above the whole molecule's bound state, as it's given. No barrier was searched between that state and the gas or a path's start, so the desorption barrier is taken as the binding's size. A reaction's values are those of the site where its path was followed, and its product may lie lower at another. A table of the fastest reaction's rates takes each method's own fastest at each temperature. But on a layer each reaction's way in from the gas was followed too, and gives the top where it's the harder step. A layer's loss counts from the intact layer, with any co-reactant apart. It's that of one of the better-held molecules, so a weaker one may go sooner, and the last ones later. A method that has no value for it is given r²SCAN+rVV10's in the fates. Those and the uptakes are a freshly dosed layer's, before any co-reactant. A star marks what is bound to the surface, and ·H a molecule or ligand that has taken up a hydrogen.", "rates": {"about": "Rates are by transition-state theory, from each named method's energies on r²SCAN+rVV10's structures, with a value for each temperature. The spread is the range of the methods' logarithms. rev-vdW-DF2 and optB88-vdW are close kin, so their agreement shows little. Gases are ideal, with their translation, rigid rotation, symmetry number and spin. Calculated vibrations are r²SCAN+rVV10's harmonic ones, of the whole molecule and of the surface's light atoms that it engages. A small imaginary one counts as real, and any under 50 cm⁻¹ is raised to that. Estimated vibrations come from a rule of ours, which turns a gas's rigid motions into soft vibrations and is fitted to calculated ones, so their prefactors are only typical ones. On 919 calculated states, most of them outside that fit, it misses the free energy's thermal part by 12% on average (about 13-fold in a rate at 280 °C), and by far more with bulky ligands, so it's shifted to match a like calculated state where there is one. For a bulky precursor that is bonded or reacting on an insulator's layer, that shift instead comes from fits of ours to how tightly its structure is held, made on about 4,000 calculated states. With each face left out in turn, they miss those states' thermal part by 5% on average (about threefold in a rate at 250 °C). They're less sure in the most crowded states, and at a top that is no saddle. On a conductor's layer the same fits are used, and are less sure, since they were made on insulators. They're corrected there by half of their mean miss on the clean face, for that precursor or else for others. Every site is taken to cover 0.2 nm², to match the calculated one, to ignore its neighbours and to trap each molecule that strikes it while it's empty. Desorption follows from that by detailed balance. “At once” marks a constant over kT/h, about 10¹³ s⁻¹, where this theory fails and no spread is given. A reaction's rate is how fast an unreacted site is converted for good, if that were its only reaction. A product can fall back until its by-product leaves, or until a further step uses it up, which is assumed to take a second. Only the time that a site spends unreacted is counted, so a rate can exceed that step's. A layer's group that leaves as a molecule counts as lost only once it's in the gas. An H atom that splits off an arriving molecule on a metal is assumed not to return. The rate includes the wait for a molecule, so it can't exceed the collisions, and methods that all reach that limit may still differ on the barrier. Tunnelling, other conformers and a weakly bound molecule's free gliding are left out, so the spread isn't the whole error. These are single steps on an ideal face, and not rates of growth.", "celsius": [150, 250, 350], "pressures_Pa": {"precursor": 10, "inhibitor": 100, "co-reactant": 100}}, "surfaces": {"Ru(0001)": {"is": "bare Ru(0001)", "work_function_eV": {"r²SCAN+rVV10": 5.15}}, "SiO₂": {"is": "amorphous SiO₂ with 4.1 OH per nm²", "note": "This is one patch of 1.5 nm² of one glass, whose sites differ from each other and from other patches'. It has strained small rings, and hollows about 5 Å deep.", "its_form_here": "These are the values of another form of the surface, 0.02 eV below the prepared one in r²SCAN+rVV10, to which it relaxed once a molecule was taken off.", "slab's_band_edges_from_the_vacuum_eV": {"r²SCAN+rVV10": {"highest_filled": -7.92, "lowest_empty": -1.73}, "HSE06-D3(BJ)": {"highest_filled": -8.86, "lowest_empty": -1.55}}}}, "precursor_on_the_clean_surfaces": {"Ru(0001)": {"cell": "1.01 nm², 64 atoms before the gas, 3×3 k-points and 540 eV", "doubts": ["Some of these results are doubtful; see the notes after them."], "whole_molecule": {"held_by": "10 bonds between its C and the face's Ru, 3 bonds between its Ru and the face's Ru and 1 bond between its O and the face's Ru", "shortest_distances_Å": {"its C to the face's Ru": 2.0, "its Ru to the face's Ru": 2.66, "its O to the face's Ru": 2.19}, "its_most_stretched_bond": "Ru–C, by 61%", "bader_charge_of_the_bound_molecule_e": -1.39, "binding_energy_eV": {"r²SCAN+rVV10": -4.17, "rev-vdW-DF2": -3.54, "optB88-vdW": -3.2, "spread": "0.97 eV (23%)"}, "vibrations": "calculated", "desorption": {"log10_prefactor_per_second_at_250_C": 18.9, "log10_rate_constant_per_second": {"r²SCAN+rVV10": [-32.3, -22.5, -15.8], "rev-vdW-DF2": [-24.7, -16.3, -10.7], "optB88-vdW": [-20.7, -13.1, -8.0], "spread": [11.6, 9.4, 7.8]}}}, "fastest_reaction_by_r²SCAN+rVV10_at_250_C": {"equation": "Ru(tmm)(CO)₃ → C₇H₅O₃Ru* + H*, by C–H scission", "doubts": ["Its top is the highest structure on the lowest way through all that DFT's search calculated, and may be no true saddle.", "Some of these results are doubtful; see the notes after them."], "sort": "scission of one of its C–H bonds", "lengths_at_its_top_Å": {"C–H, parting": 1.57}, "bader_charge_of_the_gas's_atoms_at_its_end_e": -1.74, "reaction_energy_eV": {"r²SCAN+rVV10": -4.55, "rev-vdW-DF2": -3.88, "optB88-vdW": -3.49, "spread": "1.06 eV (23%)"}, "vibrations": "calculated", "log10_prefactor_per_second_at_250_C": 13.1, "notes_on_the_results": {"doubts": ["An approximate top stands in for its transition state, so its rate is rough."]}}, "other_reactions": [{"equation": "Ru(tmm)(CO)₃ → Ru(tmm)(CO)₂* + CO*", "doubts": ["Some of these results are doubtful; see the notes after them."], "r²SCAN+rVV10": {"reaction_energy_eV": -4.26}, "notes_on_the_results": {"doubts": ["At 250 °C its product mostly falls back.", "Its top has no imaginary vibration among the atoms that were moved, so it's very flat, or needs more of the face to move.", "Its reaction energy is that of a lower form of the product, to which no way was calculated."]}}], "notes_on_the_results": {"doubts": ["The bound molecule has a bond far longer than in the gas (Ru–C, by 61%), so it's only loosely called whole. Its binding, and the barriers that count from it, are those of a molecule that has already opened or partly come apart."]}}, "SiO₂": {"cell": "1.45 nm², 101 atoms before the gas, 1×1 k-points and 540 eV", "whole_molecule": {"held_by": "1 hydrogen bond between its O and the face's H", "shortest_distances_Å": {"its O to the face's H": 2.04}, "bader_charge_of_the_bound_molecule_e": 0.04, "binding_energy_eV": {"r²SCAN+rVV10": -0.86, "rev-vdW-DF2": -0.73, "optB88-vdW": -1.06, "HSE06-D3(BJ)": -0.93, "ωB97M-V": -0.89, "spread": "0.33 eV (38%)"}, "vibrations": "calculated", "desorption": {"log10_prefactor_per_second_at_250_C": 17.6, "log10_rate_constant_per_second": {"r²SCAN+rVV10": [8.8, 10.5, 11.6], "rev-vdW-DF2": [10.3, 11.7, 12.7], "optB88-vdW": [6.3, 8.5, 9.9], "HSE06-D3(BJ)": [7.9, 9.8, 11.0], "ωB97M-V": [8.4, 10.2, 11.4], "spread": [4.0, 3.2, 2.8]}}}, "fastest_reaction_by_r²SCAN+rVV10_at_250_C": {"equation": "O–H* + Ru(tmm)(CO)₃ → O–Ru(CO)₃(tmm·H)*", "doubts": ["Some of these results are doubtful; see the notes after them."], "sort": "addition of the face's O–H to its tmm ligand and its Ru", "lengths_at_its_top_Å": {"O–H, parting": 1.51, "H–C, forming": 1.3, "Ru–O, forming": 3.41}, "bader_charge_of_the_gas's_atoms_at_its_end_e": 0.73, "reaction_energy_eV": {"r²SCAN+rVV10": -1.23, "rev-vdW-DF2": -1.05, "optB88-vdW": -1.39, "HSE06-D3(BJ)": -1.19, "ωB97M-V": -1.33, "spread": "0.34 eV (28%)"}, "vibrations": "calculated", "log10_prefactor_per_second_at_250_C": 12.0, "notes_on_the_results": {"doubts": ["By r²SCAN+rVV10 at 250 °C its product mostly falls back, so its rate rests on the assumed further step, and would be higher if that is quicker.", "Its reaction energy is that of a lower form of the product, to which no way was calculated."]}}, "other_reactions": [{"equation": "Ru(tmm)(CO)₃ → Ru(tmm)(CO)₂* + CO", "doubts": ["Some of these results are doubtful; see the notes after them."], "r²SCAN+rVV10": {"reaction_energy_with_the_by_product_in_the_gas_eV": 0.93}, "notes_on_the_results": {"doubts": ["Its saddle is very loose, or another motion's."]}}]}}, "inhibitor_on_the_clean_surfaces": {"Ru(0001)": {"cell": "1.01 nm², 64 atoms before the gas, 3×3 k-points and 510 eV", "whole_molecule": {"held_by": "1 bond between its N and the face's Ru and 4 bonds between its C and the face's Ru", "shortest_distances_Å": {"its N to the face's Ru": 2.08, "its C to the face's Ru": 2.15}, "its_most_stretched_bond": "C–N, by 4%", "bader_charge_of_the_bound_molecule_e": -0.53, "binding_energy_eV": {"r²SCAN+rVV10": -2.79, "rev-vdW-DF2": -2.39, "optB88-vdW": -2.14, "spread": "0.65 eV (23%)"}, "vibrations": "calculated", "desorption": {"log10_prefactor_per_second_at_250_C": 17.9, "log10_rate_constant_per_second": {"r²SCAN+rVV10": [-15.4, -9.0, -4.7], "rev-vdW-DF2": [-10.6, -5.1, -1.4], "optB88-vdW": [-7.6, -2.7, 0.6], "spread": [7.8, 6.3, 5.3]}}}, "fastest_reaction_by_r²SCAN+rVV10_at_250_C": {"equation": "pyridine → C₅H₄N* + H*, by C–H scission", "doubts": ["Some of these results are doubtful; see the notes after them."], "sort": "scission of one of its C–H bonds", "lengths_at_its_top_Å": {"C–H, parting": 1.62}, "bader_charge_of_the_gas's_atoms_at_its_end_e": -0.96, "reaction_energy_eV": {"r²SCAN+rVV10": -2.65, "rev-vdW-DF2": -2.24, "optB88-vdW": -1.93, "spread": "0.72 eV (27%)"}, "vibrations": "calculated", "log10_prefactor_per_second_at_250_C": 12.8, "notes_on_the_results": {"doubts": ["By r²SCAN+rVV10 at 250 °C its H could return within a second, so its rate holds only if that H is carried off."]}}}, "SiO₂": {"cell": "1.45 nm², 101 atoms before the gas, 1×1 k-points and 540 eV", "whole_molecule": {"held_by": "1 hydrogen bond between its N and the face's H", "shortest_distances_Å": {"its N to the face's H": 1.55}, "bader_charge_of_the_bound_molecule_e": 0.1, "binding_energy_eV": {"r²SCAN+rVV10": -1.17, "rev-vdW-DF2": -1.15, "optB88-vdW": -1.32, "HSE06-D3(BJ)": -1.28, "ωB97M-V": -1.12, "spread": "0.20 eV (17%)"}, "vibrations": "calculated", "desorption": {"log10_prefactor_per_second_at_250_C": 16.7, "log10_rate_constant_per_second": {"r²SCAN+rVV10": [3.8, 6.3, 7.9], "rev-vdW-DF2": [4.1, 6.5, 8.1], "optB88-vdW": [2.1, 4.9, 6.8], "HSE06-D3(BJ)": [2.5, 5.3, 7.1], "ωB97M-V": [4.4, 6.7, 8.3], "spread": [2.3, 1.8, 1.5]}}}, "reactions": "None was found, of the sorts that are searched."}}, "inhibitor_layers": {"Ru(0001)": {"form": "a layer of C₅H₄N from pyridine, held by C–Ru and N–Ru bonds (pyridine → C₅H₄N* + ½ H₂)", "molecules_in_the_cell": 8, "molecules_per_nm2": 5.1, "height_Å": 5.2, "bonds_to_the_face": {"N–Ru": {"for_each_molecule": 1.2, "mean_Å": 2.16}, "C–Ru": {"for_each_molecule": 1.4, "mean_Å": 2.13}}, "share_of_the_face_hidden_from_above": 0.98, "widest_opening_from_above_Å": 0.4, "widest_opening_with_one_missing_Å": 1.7, "energy_of_adding_the_first_eV": {"r²SCAN+rVV10": -1.98, "rev-vdW-DF2": -1.7, "optB88-vdW": -1.46, "spread": "0.52 eV (26%)"}}, "SiO₂": {"form": "a layer of whole pyridine molecules (pyridine → pyridine*)", "doubts": ["Some of these results are doubtful; see the notes after them."], "molecules_in_the_cell": 3, "molecules_per_nm2": 2.1, "height_Å": 2.8, "hydrogen_bonds": {"the face's O–H to its N": {"for_each_molecule": 1.0, "mean_Å": 1.63}}, "share_of_the_face_hidden_from_above": 0.55, "widest_opening_from_above_Å": 5.6, "widest_opening_with_one_missing_Å": 5.7, "face's_protons_left_in_the_cell": {"O–H": 6}, "energy_of_adding_the_first_eV": {"r²SCAN+rVV10": -1.17, "rev-vdW-DF2": -1.15, "optB88-vdW": -1.32, "HSE06-D3(BJ)": -1.28, "ωB97M-V": -1.12, "spread": "0.20 eV (17%)"}, "notes_on_the_results": {"doubts": ["By r²SCAN+rVV10 this form wouldn't be taken up in 100 s at 100 Pa and then stay for a second, between 100 and 300 °C, so the layer may not form.", "The layer that we call full hides 55% of the face, not counting the face's own groups, and has an opening 5.6 Å wide. One more molecule can be added, and only our criterion on its energy stops the layer there."]}}}, "precursor_on_a_full_layer": {"Ru(0001)": {"cell": "1.57 nm², with 180 atoms in the slab and its layer, 2×2 k-points and a cutoff of 540 eV", "whole_molecule": {"held_by": "no bond or hydrogen bond, going by distances", "shortest_distances_Å": {"its C to an inhibitor's H": 2.53}, "height_of_its_Ru_above_the_undisturbed_layer's_highest_heavy_atom_Å": 3.6, "bader_charge_of_the_bound_molecule_e": 0.0, "binding_energy_eV": {"r²SCAN+rVV10": -0.44, "rev-vdW-DF2": -0.37, "optB88-vdW": -0.56, "spread": "0.19 eV (43%)"}, "vibrations": "estimated", "desorption": {"log10_rate_constant_per_second": {"r²SCAN+rVV10": ["at once", "at once", "at once"], "rev-vdW-DF2": ["at once", "at once", "at once"], "optB88-vdW": [12.2, "at once", "at once"]}}}}, "SiO₂": "It wasn't calculated, since this layer isn't shown to stay at any of these temperatures, by any of the methods."}, "precursor_on_a_layer_with_one_molecule_missing": {"Ru(0001)": {"cell": "1.57 nm², with 170 atoms in the slab and its layer, 2×2 k-points and a cutoff of 540 eV", "whole_molecule": {"held_by": "no bond or hydrogen bond, going by distances", "shortest_distances_Å": {"its O to an inhibitor's H": 2.5}, "height_of_its_Ru_above_the_undisturbed_layer's_highest_heavy_atom_Å": 2.9, "bader_charge_of_the_bound_molecule_e": -0.03, "binding_energy_eV": {"r²SCAN+rVV10": -0.4, "rev-vdW-DF2": -0.25, "optB88-vdW": -0.47, "spread": "0.22 eV (55%)"}, "vibrations": "estimated", "desorption": {"log10_rate_constant_per_second": {"r²SCAN+rVV10": ["at once", "at once", "at once"], "rev-vdW-DF2": ["at once", "at once", "at once"], "optB88-vdW": ["at once", "at once", "at once"]}}}, "notes_on_the_results": {"doubts": ["The search met a form of the layer that lies 0.22 eV below the one that it was given, and its energies count from that."]}}, "SiO₂": "It wasn't calculated, since this layer isn't shown to stay at any of these temperatures, by any of the methods."}, "comparison": {"about": "These are calculated steps on ideal slabs, and no forecast of whether or where a film grows, even where the methods agree. A rule that we built on such steps called 22 of 50 published cases of selective deposition rightly (44%), where always saying “no selectivity” gets 25. What follows comes from the same states as the rates above. The precursor's uptake is how often an empty site gains it for at least a second. Where the bound molecule stays that long, every collision is assumed to count, less any that a calculated saddle before that state turns back. Otherwise it's the collisions times the chance of its likeliest reaction that leaves its central atom there. It has a range where a product can fall back or carry that atom off, or where the whole molecule, if it ignored its neighbours, would fill most sites but leaves within a second, as the further step that uses that state up takes a second or no time. Where r²SCAN+rVV10 has a by-product leave within that second, its calculated exit is the further step, and gives no range. By our own criterion the inhibitor stays where a lone molecule takes the layer's form within 100 s at 100 Pa, and then can't return to the gas within a second. A form that loses an H to a metal, or an acidic one to a bare metallic nitride's N or a metal's adsorbed O (whose hop to the metal is assumed), stays instead unless it's over 0.2 eV uphill in free energy, with that H adsorbed or gone as H₂ at 0.1 Pa, and always where we lack the H's energy. The layer is then taken to be complete, unless heat removes one of its molecules, or takes one over the top of a scission on a metal (other than a β hydrogen's), within a second, which may only thin it, and the precursor then has no rate. Nor has it where a form that wouldn't last crosses such a top, or loses one of two fragments other than H, sooner than it returns to the gas. Otherwise, where no form stays the surface is taken to be clean, though a few molecules may still break there, and where only another form does, whose layer wasn't calculated, the precursor has no rate. A layer is full by our own cut-off on what a further molecule gains, and a missing molecule's site is as it was before the inhibitor came. Further bonds, cross-links and reactions of a molecule's leftover ligands are left out, and only a few sorts of loss were searched. A form that has given off a by-product is assumed not to return, though on a hydroxylated oxide it might, by taking a neighbouring OH's proton.", "the_inhibitor's_fate": {"Ru(0001)": {"note": "These leave out its decomposition, which has no calculated rate.", "r²SCAN+rVV10": ["stays unless it decomposes", "stays unless it decomposes", "stays unless it decomposes"], "rev-vdW-DF2": ["stays unless it decomposes", "stays unless it decomposes", "stays unless it decomposes"], "optB88-vdW": ["stays unless it decomposes", "stays unless it decomposes", "stays unless it decomposes"]}, "SiO₂": {"r²SCAN+rVV10": ["doesn't stay", "doesn't stay", "doesn't stay"], "rev-vdW-DF2": ["doesn't stay", "doesn't stay", "doesn't stay"], "optB88-vdW": ["doesn't stay", "doesn't stay", "doesn't stay"], "HSE06-D3(BJ)": ["doesn't stay", "doesn't stay", "doesn't stay"], "ωB97M-V": ["doesn't stay", "doesn't stay", "doesn't stay"]}}, "log10_of_the_precursor's_uptake_on_Ru(0001)_over_that_on_SiO₂": {"without the inhibitor": {"r²SCAN+rVV10": [7.6, 8.0, "7.0 to 9.6"], "rev-vdW-DF2": [8.5, "7.9 to 9.6", "7.5 to 11.0"], "optB88-vdW": [4.5, "4.7 to 6.4", "4.8 to 8.3"], "spread": [4.0, 3.3, 2.7]}}, "at_250_C": {"the inhibitor": "By r²SCAN+rVV10, on Ru(0001) the inhibitor stays unless it decomposes, and on SiO₂ it doesn't stay. On Ru(0001) no rate is given for the layer's loss by heat or H₂. The film's own surface is like Ru(0001), so in this model further doses of the inhibitor would fare on the film as they do there.", "without the inhibitor": "By r²SCAN+rVV10, on Ru(0001) the precursor binds by 4.2 eV and stays, and is assumed to be taken up at every collision, which is an upper limit, as any barrier on its way in is left out. On Ru(0001) its bound state already has a bond far longer than in the gas, and so is partly reacted. On SiO₂ the precursor is taken up by reacting (O–H* + Ru(tmm)(CO)₃ → O–Ru(CO)₃(tmm·H)*), at about 10^-4 s⁻¹. Its calculated uptake is at least tenfold faster on Ru(0001) by all 3 methods."}}, "run_times": {"about": "Measured hours of all the calculations that this pair draws on, most of which other records share. A card is a GPU.", "programs": ["dft", "dft", "PET-MAD-S 1.6.0", "dft-python", "simple-dftd3 1.7"], "r²SCAN+rVV10": {"core_hours": 1358.4}, "rev-vdW-DF2": {"core_hours": 215.25}, "optB88-vdW": {"core_hours": 217.02}, "HSE06-D3(BJ)": {"core_hours": 1.37, "card_hours": 0.08}, "ωB97M-V": {"core_hours": 4.9, "card_hours": 0.18}, "searches, and other runs": {"core_hours": 498.35, "card_hours": 0.21}}}